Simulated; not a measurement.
{"formula": "Mg2NF", "space_group": "I4_1/amd", "property": "point defect", "of": {"defect": "F on N's site"}, "method": {"name": "HSE06 supercell at one k-point, with the atoms held where r²SCAN left them after a search in PBEsol, and corrected for its size", "program": "VASP 6.6.1, with our DFT code for the band gap and the permittivities, and pydefect 0.10.1 for the correction", "known_error": "This sort of defect wasn't checked systematically, but donors' levels deeper than 0.1 eV were 0.3 eV from measured ones on average, and anion vacancies' 0.5 eV."}, "notes": ["Charges from +2 to 0 were calculated, in a supercell of 72 atoms whose images lie 10.1 Å apart. There, at one mean-value k-point, away from Γ, VASP relaxed twelve defect structures with PBEsol, and then, with r²SCAN, the best at each charge that the defect held. A relaxation stops, often at its first step in the second functional, once it is predicted to gain under 4 meV more in the first or 8 meV in the second, and that gain is counted. One that runs out of steps may have up to 50 meV left. The size correction (after Kumagai and Oba) uses a static permittivity of 9.0 to 12.5 by axis.", "Only the nearest neighbours are listed, so longer bonds may be left out.", "The remaining notes are on the crystal's structure and ground state.", "The gap in r²SCAN is typically 20 to 30% too narrow, by our tests."], "caution": "Some of these results are doubtful; see the notes after them.", "values": {"host_band_gap_eV": 3.6, "stable_charges": null, "transition_levels": [{"charges": "+2/0", "above_valence_band_eV": null, "below_conduction_band_eV": null}]}, "structure": {"origin_choice": 2, "cell": {"a": 4.173, "c": 10.054}, "sites": [["Mg", "8e", 0, 0.25, 0.0874], ["N", "4a", 0, 0.75, 0.125], ["F", "4b", 0, 0.25, 0.375]], "relaxed_in": "r²SCAN", "starting_structure": "a calculated one from the Materials Project"}, "ground_state": {"method": "r²SCAN", "program": "our DFT code", "energy_above_hull_meV_per_atom": 4, "magnetic_order": "none"}, "notes_on_the_results": {"notes": ["VASP then ran HSE06 on two of the defect's structures and on the perfect cell, with the atoms held. Those are the states that were stable in r²SCAN or might become so, and the hybrid hasn't tested any other charge. The valence-band top is the perfect cell's highest level, moved by r²SCAN's step from its k-point to the true top, and the gap of 3.6 eV is HSE06's by our DFT code.", "As the Fermi level rises through the gap, the defect's charge seems to go from +2 to 0. (+2/0) isn't settled: at a charge of +1, the search for a trapped electron found only one that has at most a quarter of its orbital on any one atom, and whose depth this method can't give. Such a carrier can still be a small polaron that one atom shares with its neighbours. By r²SCAN or r²SCAN+rVV10, with the self-interaction taken out, most that we examined had over two thirds of their orbital on seven atoms. Whatever that state's energy, the charges +2 and 0 cross 2.90 eV above the valence-band top and 0.70 eV below the conduction-band bottom. The charge of 0 may not be stable at all, since the state at a charge of +1 may lie lower. No negative state was found to be stable in the gap.", "Counting from the valence-band top, the study from r²SCAN's energies, in the same gap, has (+2/0) unsettled at 2.93 eV.", "At a charge of +2, it has 6 Mg at 2.22 to 2.62 Å, where N had 6 Mg at 2.13 Å. At a charge of 0, it has 3 Mg at 1.89 to 2.31 Å, where N had 6 Mg at 2.13 Å (of which 3 Mg are now 2.33 to 3.53 Å away), and lies 1.5 Å off the site.", "No run was made at a negative charge, since the search stops where PBEsol shows no level of the defect's own for more electrons, so such a state isn't ruled out.", "HSE06 often makes so wide a gap too narrow, by a few tenths of an eV or, in the widest, by over 2 eV, so levels may lie further from one edge or both than is given, and one just inside the true gap may be missed."]}, "run_times": {"this_property": ["Our DFT code, r²SCAN single point (8 atoms, 128 k-points): 5 s on 4 vCPUs (AMD EPYC).", "Our DFT code, HSE06 single point with band energies (8 atoms, 147 k-points, bands at 2 k-points): 20 s on 16 vCPUs (AMD EPYC).", "Our DFT code, r²SCAN single point with band energies (8 atoms, 243 k-points, bands at 4 k-points): 4 s on 4 vCPUs (AMD EPYC).", "Our DFT code, r²SCAN DFPT Γ-point phonons, permittivity and Born charges with their ground state (8 atoms, 200 k-points, further k-points of its own for the field's response): 12 s on 16 vCPUs (AMD EPYC).", "pydefect, finite-size charge corrections, 16 runs: 2 to 4 s each on 4 vCPUs, summing to 37 s.", "Its runs, timed or not, include those on the perfect crystal, and the semilocal search for the defect's structures."]}}